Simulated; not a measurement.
{"formula": "SiC", "space_group": "P3m1", "property": "relaxed structure and formation energy", "method": {"name": "r²SCAN", "program": "our DFT code", "known_error": "On alloys and other crystals with few anions or none in our tests, it missed measured formation enthalpies by 0.05 eV per atom and volumes by 1.5% on average. Its competing phases and elements may have used one too. Put on one zero, their energies agreed within 0.13 meV per atom in nine of ten, but about one magnetic run in fifty ended in another state."}, "notes": ["A learned potential took the relaxation's first steps, and DFT finished it. No distortion of lower symmetry was looked for, except any that an order of spins or orbitals brings, so the crystal may be unstable against one.", "The hull is built from a list of measured and predicted phases of these elements, in the same method. Most of those were relaxed by a learned potential and then loosely by DFT, which in a few left the potential's cell as it was.", "A label such as Si1 counts that element's sites, in the structure's order.", "The formation energy is relative to diamond Si and graphite.", "The list of phases keeps few compounds that are far from stable, so others may well be bound, and the lowest mixture would then be lower.", "The gap in r²SCAN is typically 20 to 30% too narrow, by our tests."], "caution": "Some of these results are doubtful; see the notes after them.", "structure": {"cell": {"a": 3.078, "c": 98.218}, "sites": [["Si", "1a", 0, 0, 0], ["Si", "1a", 0, 0, 0.0513], ["Si", "1a", 0, 0, 0.1026], ["Si", "1a", 0, 0, 0.1539], ["Si", "1a", 0, 0, 0.2565], ["Si", "1a", 0, 0, 0.3078], ["Si", "1a", 0, 0, 0.4103], ["Si", "1a", 0, 0, 0.4616], ["Si", "1a", 0, 0, 0.5129], ["Si", "1a", 0, 0, 0.5898], ["Si", "1a", 0, 0, 0.6923], ["Si", "1a", 0, 0, 0.7437], ["Si", "1a", 0, 0, 0.8462], ["Si", "1a", 0, 0, 0.8975], ["Si", "1b", "1/3", "2/3", 0.0256], ["Si", "1b", "1/3", "2/3", 0.1282], ["Si", "1b", "1/3", "2/3", 0.1796], ["Si", "1b", "1/3", "2/3", 0.2309], ["Si", "1b", "1/3", "2/3", 0.3334], ["Si", "1b", "1/3", "2/3", 0.3847], ["Si", "1b", "1/3", "2/3", 0.4872], ["Si", "1b", "1/3", "2/3", 0.5385], ["Si", "1b", "1/3", "2/3", 0.6411], ["Si", "1b", "1/3", "2/3", 0.718], ["Si", "1b", "1/3", "2/3", 0.7949], ["Si", "1b", "1/3", "2/3", 0.8718], ["Si", "1b", "1/3", "2/3", 0.9487], ["Si", "1c", "2/3", "1/3", 0.0769], ["Si", "1c", "2/3", "1/3", 0.2052], ["Si", "1c", "2/3", "1/3", 0.2821], ["Si", "1c", "2/3", "1/3", 0.359], ["Si", "1c", "2/3", "1/3", 0.4359], ["Si", "1c", "2/3", "1/3", 0.5642], ["Si", "1c", "2/3", "1/3", 0.6154], ["Si", "1c", "2/3", "1/3", 0.6667], ["Si", "1c", "2/3", "1/3", 0.7693], ["Si", "1c", "2/3", "1/3", 0.8206], ["Si", "1c", "2/3", "1/3", 0.9231], ["Si", "1c", "2/3", "1/3", 0.9744], ["C", "1a", 0, 0, 0.0321], ["C", "1a", 0, 0, 0.0834], ["C", "1a", 0, 0, 0.1347], ["C", "1a", 0, 0, 0.2372], ["C", "1a", 0, 0, 0.2885], ["C", "1a", 0, 0, 0.391], ["C", "1a", 0, 0, 0.4423], ["C", "1a", 0, 0, 0.4936], ["C", "1a", 0, 0, 0.5705], ["C", "1a", 0, 0, 0.6731], ["C", "1a", 0, 0, 0.7244], ["C", "1a", 0, 0, 0.8269], ["C", "1a", 0, 0, 0.8782], ["C", "1a", 0, 0, 0.9808], ["C", "1b", "1/3", "2/3", 0.0064], ["C", "1b", "1/3", "2/3", 0.109], ["C", "1b", "1/3", "2/3", 0.1604], ["C", "1b", "1/3", "2/3", 0.2116], ["C", "1b", "1/3", "2/3", 0.3141], ["C", "1b", "1/3", "2/3", 0.3654], ["C", "1b", "1/3", "2/3", 0.4679], ["C", "1b", "1/3", "2/3", 0.5193], ["C", "1b", "1/3", "2/3", 0.6218], ["C", "1b", "1/3", "2/3", 0.6987], ["C", "1b", "1/3", "2/3", 0.7756], ["C", "1b", "1/3", "2/3", 0.8525], ["C", "1b", "1/3", "2/3", 0.9295], ["C", "1c", "2/3", "1/3", 0.0577], ["C", "1c", "2/3", "1/3", 0.1859], ["C", "1c", "2/3", "1/3", 0.2628], ["C", "1c", "2/3", "1/3", 0.3397], ["C", "1c", "2/3", "1/3", 0.4166], ["C", "1c", "2/3", "1/3", 0.5449], ["C", "1c", "2/3", "1/3", 0.5962], ["C", "1c", "2/3", "1/3", 0.6475], ["C", "1c", "2/3", "1/3", 0.75], ["C", "1c", "2/3", "1/3", 0.8013], ["C", "1c", "2/3", "1/3", 0.9039], ["C", "1c", "2/3", "1/3", 0.9552]], "relaxed_in": "r²SCAN", "before_relaxation": {"source": "a calculated one from the Materials Project", "space_group": "P3m1", "cell": {"a": 3.074, "c": 98.104}, "sites": [["Si", "1a", 0, 0, 0], ["Si", "1a", 0, 0, 0.0513], ["Si", "1a", 0, 0, 0.1027], ["Si", "1a", 0, 0, 0.154], ["Si", "1a", 0, 0, 0.2564], ["Si", "1a", 0, 0, 0.3077], ["Si", "1a", 0, 0, 0.4103], ["Si", "1a", 0, 0, 0.4616], ["Si", "1a", 0, 0, 0.5129], ["Si", "1a", 0, 0, 0.5898], ["Si", "1a", 0, 0, 0.6923], ["Si", "1a", 0, 0, 0.7437], ["Si", "1a", 0, 0, 0.8462], ["Si", "1a", 0, 0, 0.8975], ["Si", "1b", "1/3", "2/3", 0.0257], ["Si", "1b", "1/3", "2/3", 0.1283], ["Si", "1b", "1/3", "2/3", 0.1796], ["Si", "1b", "1/3", "2/3", 0.2308], ["Si", "1b", "1/3", "2/3", 0.3333], ["Si", "1b", "1/3", "2/3", 0.3847], ["Si", "1b", "1/3", "2/3", 0.4873], ["Si", "1b", "1/3", "2/3", 0.5386], ["Si", "1b", "1/3", "2/3", 0.641], ["Si", "1b", "1/3", "2/3", 0.718], ["Si", "1b", "1/3", "2/3", 0.795], ["Si", "1b", "1/3", "2/3", 0.8719], ["Si", "1b", "1/3", "2/3", 0.9487], ["Si", "1c", "2/3", "1/3", 0.077], ["Si", "1c", "2/3", "1/3", 0.2052], ["Si", "1c", "2/3", "1/3", 0.2821], ["Si", "1c", "2/3", "1/3", 0.359], ["Si", "1c", "2/3", "1/3", 0.436], ["Si", "1c", "2/3", "1/3", 0.5641], ["Si", "1c", "2/3", "1/3", 0.6154], ["Si", "1c", "2/3", "1/3", 0.6667], ["Si", "1c", "2/3", "1/3", 0.7693], ["Si", "1c", "2/3", "1/3", 0.8206], ["Si", "1c", "2/3", "1/3", 0.9231], ["Si", "1c", "2/3", "1/3", 0.9744], ["C", "1a", 0, 0, 0.0321], ["C", "1a", 0, 0, 0.0834], ["C", "1a", 0, 0, 0.1347], ["C", "1a", 0, 0, 0.2372], ["C", "1a", 0, 0, 0.2885], ["C", "1a", 0, 0, 0.3911], ["C", "1a", 0, 0, 0.4424], ["C", "1a", 0, 0, 0.4937], ["C", "1a", 0, 0, 0.5705], ["C", "1a", 0, 0, 0.6731], ["C", "1a", 0, 0, 0.7245], ["C", "1a", 0, 0, 0.827], ["C", "1a", 0, 0, 0.8783], ["C", "1a", 0, 0, 0.9808], ["C", "1b", "1/3", "2/3", 0.0064], ["C", "1b", "1/3", "2/3", 0.109], ["C", "1b", "1/3", "2/3", 0.1604], ["C", "1b", "1/3", "2/3", 0.2116], ["C", "1b", "1/3", "2/3", 0.3141], ["C", "1b", "1/3", "2/3", 0.3655], ["C", "1b", "1/3", "2/3", 0.468], ["C", "1b", "1/3", "2/3", 0.5194], ["C", "1b", "1/3", "2/3", 0.6218], ["C", "1b", "1/3", "2/3", 0.6987], ["C", "1b", "1/3", "2/3", 0.7757], ["C", "1b", "1/3", "2/3", 0.8526], ["C", "1b", "1/3", "2/3", 0.9294], ["C", "1c", "2/3", "1/3", 0.0577], ["C", "1c", "2/3", "1/3", 0.186], ["C", "1c", "2/3", "1/3", 0.2628], ["C", "1c", "2/3", "1/3", 0.3397], ["C", "1c", "2/3", "1/3", 0.4167], ["C", "1c", "2/3", "1/3", 0.5449], ["C", "1c", "2/3", "1/3", 0.5962], ["C", "1c", "2/3", "1/3", 0.6475], ["C", "1c", "2/3", "1/3", 0.7501], ["C", "1c", "2/3", "1/3", 0.8014], ["C", "1c", "2/3", "1/3", 0.9039], ["C", "1c", "2/3", "1/3", 0.9552]]}}, "values": {"formation_energy_eV_per_atom": -0.299, "energy_above_hull_meV_per_atom": 0, "cohesive_energy_eV_per_atom": 6.44, "band_gap_eV": 2.27, "gap_is_direct": false, "least_direct_gap_eV": 3.45, "density_g_per_cm3": 3.22, "volume_Å3_per_atom": 10.33, "magnetic_order": "none", "dimensions_of_bonding": 3, "is_polar": true, "nearest_neighbours_Å": {"Si–C": 1.88}, "neighbours": {"Si1, Si2, Si3, Si4, Si5, Si6, Si7, Si8, Si9, Si10, Si11, Si12, Si13, Si14, Si15, Si16, Si17, Si18, Si19, Si20, Si21, Si22, Si23, Si24, Si25, Si26, Si27, Si28, Si29, Si30, Si31, Si32, Si33, Si34, Si35, Si36, Si37, Si38 and Si39": "4 C at 1.88 to 1.89 Å [SiC₄ tetrahedron]", "C1, C2, C3, C4, C5, C6, C7, C8, C9, C10, C11, C12, C13, C14, C15, C16, C17, C18, C19, C20, C21, C22, C23, C24, C25, C26, C27, C28, C29, C30, C31, C32, C33, C34, C35, C36, C37, C38 and C39": "4 Si at 1.88 to 1.89 Å"}, "shortest_distances_of_other_pairs_Å": {"Si–Si": 3.08}, "lowest_mixture_of_other_formulas": [{"formula": "C", "share_of_atoms": 0.5}, {"formula": "Si", "share_of_atoms": 0.5}], "energy_above_that_mixture_meV_per_atom": -299}, "measured": ["Measured on SiC (6H, P63mc): band gap 3.0 eV (300 K).", "Measured on SiC (4H, P63mc): band gap 3.23 eV (300 K).", "Measured on SiC (hexagonal, c = 1.5117 nm, P63mc): band gap 2.86 eV (300 K).", "Measured on SiC (β, F-43m): cohesive energy 300 kcal/mol.", "Measured on SiC (phase not stated): cohesive energy 6.34 eV per atom (bulk 3D crystal).", "Measured on SiC (β, F-43m): cohesive energy 1227 kJ/mol (0 K, from formation enthalpies).", "Measured on SiC (2H wurtzite, P63mc): density 3.2 g/cm³ (single crystal, X-ray density, X-ray diffraction).", "Measured on SiC (phase not stated): density 3.2 g/cm³ (fibre).", "Measured on SiC (hexagonal, P63mc): density 3.16 g/cm³.", "Measured on SiC (phase not stated): formation enthalpy -65.3 kJ/mol (298 K, marked uncertain).", "Measured on SiC (phase not stated): formation enthalpy -65.3 kJ/mol (298 K).", "Measured on SiC (3C, F-43m): formation enthalpy -62.7 kJ/mol (298 K).", "Measured on SiC (cubic, F-43m): smallest direct gap 6.0 eV (300 K).", "Measured on SiC (24-layer polytype, R3m): volume 10.37 Å³/atom (diffraction).", "Measured on SiC (R3m): volume 10.34 Å³/atom (diffraction).", "Measured on SiC (27-layer polytype, R3m): volume 10.34 Å³/atom (diffraction)."], "notes_on_the_results": {"notes": ["Another structure of this formula, a measured one (COD 9010158) in space group P6_3mc, is level with the crystal, and has nearly the same volume.", "Another structure of this formula is level with the crystal within the error of its estimate. The estimate rests on a stored DFT result in VASP's r²SCAN, shifted by a fit to the scale of our DFT code's r²SCAN. Only the shift depends on a structure that a learned potential relaxed.", "No moments survive from a start with parallel spins.", "The band gap is indirect, from Γ to L. The least direct gap lies at L."]}, "run_times": {"relaxation_and_ground_state": ["The learned potential PET-MAD, first guess at the structure, which DFT may not use (78 atoms): 27 s on 4 vCPUs (Intel Xeon).", "Our DFT code, r²SCAN single point, 2 runs (78 atoms): 45 s (64 k-points, spin-polarised) and 54 s (144 k-points) on 16 vCPUs (AMD EPYC).", "Our DFT code, r²SCAN relaxation (78 atoms, 64 k-points, 4 steps): 37 s on 16 vCPUs (AMD EPYC).", "Our DFT code, r²SCAN single point with band energies, 3 runs (78 atoms, 64 k-points): from 63 s (bands at 38 k-points) to 81 s (bands at 30 k-points) on 16 vCPUs (AMD EPYC), summing to 3.5 min.", "Together these used 94 vCPU-minutes."]}}